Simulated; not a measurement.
{"material": "amorphous Ti₄₉Nb₃₀Si₁₄W₇ oxide", "family": "optical oxide films and glasses", "design": {"base": "Ti", "second": "W", "second_percent": 7, "third": "Si", "third_percent": 14, "fourth": "Nb", "fourth_percent": 30}, "nominal_atomic_percent": {"Nb": 9.32, "O": 68.94, "Si": 4.35, "Ti": 15.22, "W": 2.17}, "method": "One cell of this glass, which learned potentials quenched from the melt and DFT then relaxed. One cell's values scatter about the glass's. Springs kept the hot anions from pairing. So fast a quench leaves more disorder than a real glass has, and the composition may really crystallise or unmix. VASP then calculated the cells in r²SCAN+rVV10 at one k-point, without spin. A cell counts as relaxed if no force is over 0.15 eV/Å. A learned potential proposes how the ions follow a strain or a field, and directions in which it slides are pinned. That can leave one cell's modulus a fifth too high. The moduli are Voigt's averages, an upper bound. Neighbours are counted within 1.32 times the cation's usual distance to its three nearest anions, and their means are over the cations. The mean bond length averages each kind of bond's median. The formation energy is from the elements' crystals and molecules, whose runs had their own cutoff and k-meshes, with no correction. The electrons' responses are plain r²SCAN's. The spectrum is of independent electrons on a finer mesh, with the empty bands raised by HSE06's shift. Tauc's line is fitted where α is 30,000 to 200,000 per cm, and no gap is given where it ends well below the cells' lowest transitions. The index is at 633 nm, from ε∞ in a finite field, with that spectrum's dispersion.", "check_against_measurements": {"summary": "Against measurements on dense films and bulk glasses of oxides and oxynitrides, this method's mean error, and its root-mean-square error in a change, were: density 1% low and 5% (45 cases); Young's modulus 18% low and 21% (29 cases); index 1% high and 3% (34 cases); dielectric constant κ 3% low and 37% (76 cases); Tauc gap 13% low and 23% (31 cases, and 1 with no value). Over amorphous materials of all sorts, they were 1% high and 2% for 50 bond lengths, and 1% high and 13% for 53 coordination numbers. No formation energy or thermal conductivity was compared.", "properties": {"density": {"bar": "met", "least_change_taken_as_resolved": "12%"}, "Young's modulus": {"bar": "missed, with an error in a change of 21% (23% among films), against a bar of 11% and 64% for predicting no change", "least_change_taken_as_resolved": "26%"}, "refractive index": {"bar": "missed, with an error in a change of 4.1% among films, against a bar of 3.5% and 19% for predicting no change", "least_change_taken_as_resolved": "7%"}, "dielectric constant κ": {"bar": "missed, with an error in a change of 37% (45% among films), against a bar of 15% and 90% for predicting no change", "least_change_taken_as_resolved": "57%"}, "Tauc gap": {"bar": "missed, with an error in a change of 23%, against a bar of 9% and 39% for predicting no change", "least_change_taken_as_resolved": "26%"}, "mean bond length": {"bar": "missed, with an error in a change of 2.7% among films, against a bar of 2% and 22% for predicting no change", "least_change_taken_as_resolved": "4%"}, "mean coordination number": {"bar": "missed, with an error in a change of 13% (15% among films), against a bar of 10% and 69% for predicting no change", "least_change_taken_as_resolved": "17%"}}}, "atoms_in_the_cell": {"Nb": 10, "O": 69, "Si": 4, "Ti": 15, "W": 2}, "density_g_per_cm3": 3.996, "youngs_modulus_gpa": 72.288, "mean_coordination": 5.065, "mean_bond_length_angstrom": 1.882, "formation_energy_ev_per_atom": -2.995, "static_dielectric_constant": 17.141, "refractive_index": 2.136, "tauc_gap_ev": 4.174, "bulk_modulus_gpa": 52.761, "shear_modulus_gpa": 28.423, "electronic_dielectric_constant": 4.324, "hse06_gap_between_levels_at_gamma_ev": 4.189, "failures": [], "structure_from_the_learned_potential": {"cubic_cell_side_angstrom": 11.025, "positions_angstrom": {"Nb": [[2.124, 5.616, 8.502], [8.718, 1.482, 8.612], [7.4, 0.146, 5.588], [9.506, 9.324, 7.496], [10.999, 10.272, 2.632], [0.403, 7.783, 0.246], [4.624, 2.631, 4.395], [3.409, 9.413, 1.136], [2.089, 5.307, 5.312], [7.83, 3.653, 5.433]], "O": [[2.894, 7.177, 9.284], [5.296, 3.2, 2.808], [9.914, 0.619, 1.673], [9.678, 1.059, 10.097], [10.338, 6.234, 0.575], [5.877, 1.027, 4.682], [10.256, 3.631, 10.682], [1.107, 5.143, 6.908], [5.294, 7.831, 7.363], [9.422, 3.149, 4.581], [3.498, 5.831, 7.02], [10.592, 9.177, 1.031], [1.974, 4.414, 1.387], [7.155, 5.41, 1.269], [3.645, 9.234, 5.317], [2.349, 10.031, 10.413], [6.572, 9.84, 3.896], [3.759, 2.349, 0.412], [10.223, 6.68, 3.732], [11.002, 2.907, 2.165], [2.048, 1.094, 8.565], [3.503, 4.078, 4.978], [8.409, 2.842, 2.006], [5.618, 6.99, 2.678], [9.163, 9.29, 3.1], [5.504, 6.128, 5.455], [2.35, 2.466, 3.232], [8.285, 4.88, 6.734], [8.917, 5.575, 9.464], [1.505, 10.814, 5.876], [6.1, 9.585, 9.083], [6.446, 0.644, 1.6], [5.914, 5.408, 8.051], [8.199, 10.894, 7.666], [0.34, 9.086, 4.247], [4.635, 8.212, 0.559], [4.162, 9.77, 2.819], [0.533, 5.613, 9.517], [4.542, 5.295, 0.472], [7.503, 9.362, 0.891], [3.583, 0.893, 4.629], [2.161, 7.049, 4.822], [7.838, 7.473, 4.645], [10.258, 1.925, 7.672], [5.841, 10.242, 6.464], [7.861, 1.861, 6.275], [10.062, 7.855, 6.347], [10.91, 10.388, 7.859], [3.698, 9.762, 8.118], [1.714, 10.355, 2.175], [1.066, 4.621, 3.887], [8.775, 9.786, 5.657], [6.696, 7.11, 10.356], [4.289, 10.998, 0.442], [6.265, 3.015, 0.235], [0.042, 0.824, 3.874], [0.498, 8.341, 9.538], [1.358, 2.294, 5.995], [1.645, 8.326, 7.163], [5.916, 3.363, 5.569], [8.302, 0.698, 3.823], [8.746, 8.614, 9.045], [2.047, 7.878, 1.077], [4.599, 1.28, 9.444], [1.299, 1.607, 0.013], [7.327, 4.667, 3.818], [7.111, 0.8, 10.003], [2.857, 4.21, 9.412], [7.725, 3.118, 8.777]], "Si": [[5.219, 9.396, 7.743], [1.356, 3.609, 2.647], [5.062, 6.3, 6.998], [10.21, 5.188, 10.358]], "Ti": [[6.908, 3.785, 1.862], [7.61, 4.864, 8.46], [0.853, 0.996, 7.292], [10.672, 1.983, 0.394], [1.894, 8.892, 5.502], [1.71, 1.256, 4.629], [3.296, 4.03, 0.209], [6.543, 6.367, 4.031], [7.52, 10.406, 2.425], [5.71, 6.599, 0.829], [7.273, 8.773, 10.192], [2.274, 8.834, 8.834], [4.744, 10.361, 4.425], [2.888, 0.857, 10.218], [9.539, 1.976, 3.168]], "W": [[5.722, 1.309, 10.951], [9.586, 8.058, 4.494]]}}, "structure_relaxed_by_dft": {"cubic_cell_side_angstrom": 11.032, "positions_angstrom": {"Nb": [[2.153, 5.673, 8.467], [8.708, 1.437, 8.614], [7.418, 0.1, 5.61], [9.506, 9.256, 7.523], [10.942, 10.252, 2.625], [0.395, 7.759, 0.205], [4.676, 2.622, 4.494], [3.341, 9.513, 1.109], [2.104, 5.305, 5.292], [7.874, 3.626, 5.511]], "O": [[2.888, 7.232, 9.249], [5.324, 3.201, 2.876], [9.898, 0.61, 1.668], [9.676, 1.033, 10.112], [10.344, 6.203, 0.589], [5.922, 1.012, 4.655], [10.312, 3.616, 10.663], [1.121, 5.179, 6.885], [5.343, 7.832, 7.237], [9.467, 3.059, 4.668], [3.542, 5.846, 6.975], [10.579, 9.133, 1.019], [1.956, 4.406, 1.372], [6.96, 5.607, 1.811], [3.639, 9.237, 5.258], [2.377, 10.09, 10.37], [6.573, 9.832, 3.877], [3.845, 2.459, 0.391], [10.281, 6.654, 3.735], [10.997, 2.887, 2.156], [2.047, 1.066, 8.513], [3.509, 4.045, 4.996], [8.413, 2.882, 2.075], [5.376, 7.203, 2.796], [9.156, 9.286, 3.095], [5.611, 6.05, 5.37], [2.332, 2.405, 3.188], [8.358, 4.912, 6.752], [8.916, 5.548, 9.501], [1.512, 10.794, 5.846], [6.111, 9.504, 9.088], [6.442, 0.694, 1.594], [5.962, 5.441, 8.015], [8.211, 10.832, 7.7], [0.295, 9.075, 4.257], [4.607, 8.323, 0.532], [4.147, 9.926, 2.77], [0.55, 5.673, 9.517], [4.522, 5.372, 0.543], [7.495, 9.421, 0.899], [3.611, 0.911, 4.726], [2.173, 7.045, 4.771], [7.828, 7.4, 4.459], [10.253, 1.869, 7.664], [5.847, 10.267, 6.474], [7.889, 1.785, 6.311], [10.007, 7.773, 6.34], [10.919, 10.336, 7.805], [3.718, 9.742, 8.085], [1.669, 10.307, 2.165], [1.088, 4.59, 3.881], [8.748, 9.711, 5.674], [6.74, 7.089, 10.576], [4.247, 0.082, 0.449], [6.341, 3.118, 0.29], [0.038, 0.792, 3.868], [0.494, 8.39, 9.517], [1.328, 2.273, 5.959], [1.642, 8.297, 7.12], [5.942, 3.303, 5.697], [8.322, 0.679, 3.837], [8.758, 8.56, 9.088], [2.043, 7.911, 1.018], [4.616, 1.332, 9.444], [1.333, 1.623, 0.01], [7.375, 4.519, 3.922], [7.075, 0.876, 10.002], [2.887, 4.269, 9.388], [7.737, 3.093, 8.701]], "Si": [[5.242, 9.365, 7.726], [1.358, 3.579, 2.631], [5.126, 6.283, 6.896], [10.248, 5.182, 10.351]], "Ti": [[6.892, 3.799, 1.976], [7.636, 4.853, 8.447], [0.838, 0.969, 7.251], [10.695, 1.966, 0.374], [1.892, 8.869, 5.451], [1.721, 1.232, 4.604], [3.298, 4.114, 0.192], [6.528, 6.3, 3.817], [7.524, 10.439, 2.443], [5.583, 6.75, 0.98], [7.285, 8.739, 10.244], [2.242, 8.887, 8.782], [4.747, 10.386, 4.398], [2.921, 0.911, 10.17], [9.559, 1.98, 3.203]], "W": [[5.719, 1.406, 11.002], [9.571, 8.01, 4.491]]}}, "run_times": ["melt and quench on the learned potential PET-MAD-S 1.6 (with VASP's single points, to correct its pressure), 6 runs (96 to 103 atoms): 6,608 to 9,292 s each on 4 vCPUs (AMD EPYC).", "r²SCAN+rVV10 relaxation in VASP, 6 runs (96 to 103 atoms): 449 to 1,200 s each on 16 vCPUs (AMD EPYC, Intel Xeon).", "r²SCAN response to a field in VASP, 4 runs (96 to 100 atoms): 1,950 to 4,177 s each on 16 vCPUs (AMD EPYC, Intel Xeon).", "r²SCAN response to a field in VASP (again, by damped steps, as the Born charges had missed their sum rule), 3 runs (96 to 100 atoms): 2,463 to 6,486 s each on 16 vCPUs (AMD EPYC, Intel Xeon).", "r²SCAN+rVV10 force constants in VASP, 4 runs (96 to 100 atoms): 755 to 1,253 s each on 16 vCPUs (AMD EPYC, Intel Xeon).", "r²SCAN+rVV10 elastic constants in VASP, 6 runs (96 to 103 atoms): 1,020 to 2,108 s each on 16 vCPUs (AMD EPYC).", "HSE06 levels in VASP, 4 runs (96 to 100 atoms): 176 to 1,144 s each on 16 vCPUs (AMD EPYC, Intel Xeon).", "r²SCAN optical spectrum in VASP, 4 runs (96 to 100 atoms): 500 to 1,302 s each on 16 vCPUs (AMD EPYC, Intel Xeon)."]}